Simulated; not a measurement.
{"formula": "Fe4O4(AsO4)3", "space_group": "P-43m", "property": "refractive index and optical absorption", "method": {"name": "r²SCAN+U by independent particles, moved to HSE06's gap, without excitons, local fields, phonons or spin–orbit coupling", "program": "dft", "known_error": "We have no test on magnets, and in our tests on 54 other crystals with direct gaps over 1.2 eV, it missed the refractive index measured below the gap by 3% on average."}, "notes": ["The onsets share the error of HSE06's gap. In our tests on 44 magnetic insulators of 3d metals, HSE06 missed the measured gap, mostly an edge of absorption, by 0.7 eV on average, and was usually too wide.", "The remaining notes are on the crystal's structure and ground state.", "In our tests on oxides, the gap in r²SCAN with a U missed measured ones by 0.5 eV on average, and was about as often too wide as too narrow.", "r²SCAN+U can choose the wrong magnetic order, or give one to a crystal that really has none."], "caution": "Some of these results are doubtful; see the notes after them.", "values": {"refractive_index_at_long_wavelengths": 2.23, "electronic_permittivity": 4.97, "refractive_index_at_589_nm": 2.4, "abbe_number": null, "onset_of_direct_absorption_at_1_per_μm_eV": 1.58, "onset_of_direct_absorption_at_10_per_μm_eV": 1.59, "direct_absorption_at_589_nm_per_μm": 1.3, "efficiency_of_an_ideal_solar_cell_0.5_μm_thick_by_direct_absorption_percent": 21.1}, "structure": {"cell": {"a": 7.781}, "sites": [["Fe", "4e", 0.3634, 0.3634, 0.3634], ["As", "3c", 0, 0.5, 0.5], ["O", "4e", 0.6137, 0.6137, 0.6137], ["O", "12i", 0.3736, 0.3736, 0.1232]], "relaxed_in": "r²SCAN+U (U = 2.5 eV on Fe)", "starting_structure": "a calculated one from the Alexandria database"}, "ground_state": {"method": "r²SCAN+U", "program": "dft", "energy_above_hull_meV_per_atom": 208, "magnetic_order": "antiferromagnetic"}, "notes_on_the_results": {"notes": ["Every transition is moved up by 0.79 eV, which makes the least direct gap 1.58 eV, as in HSE06. That is also its band gap.", "The transition across r²SCAN+U's least direct gap is weak: its Kane energy 2|p|²/m is 0.02 eV, as a mean over polarisations. That is summed over the 2 transitions within about 0.03 eV of the lowest. The first transition at that point whose mean Kane energy is 1 eV or more lies 1.22 eV higher. But absorption is strong just above that gap, so the transition across the least direct gap doesn't describe the edge.", "Up to 9 eV, the mean ε₂, smoothed by 0.1 eV, has 7 peaks, of which the lowest in energy and the most prominent are 7.3 at 1.7 eV, 9.7 at 2.7 eV, 4.3 at 5.5 eV and 2.1 at 7.9 eV.", "Light of 589 nm lies above the direct gap, so the index there is the real part of a complex one, which we haven't tested and which can change fast with the wavelength. The index rises by 1.8935 from 656 to 486 nm, for an Abbe number of 0.7, which doesn't count, since the crystal absorbs at or near those wavelengths.", "Sunlight (AM1.5G) offers 26.3 mA/cm² above the band gap of 1.58 eV, of which a film 500 nm thick on a mirror, with no reflection at its front, absorbs 18.1. With only the radiative loss of a perfect absorber with that gap, a film's efficiency would be 21.1%. That is as uncertain as the absorption near the edge.", "The shift exceeds the gap that it corrects, so the strength of the absorption near the edge is uncertain. Where that absorption is strong, the index is uncertain too, even at long wavelengths. In a magnet one shift for all transitions is crude, and those within an ion's own shell, which colour many such crystals, are missing."]}, "run_times": {"this_property": ["HSE06 single point with band energies (46 atoms, 2×2×2 k-mesh, bands at 1 k-point, spin-polarised): 44 s on 32 vCPUs (AMD EPYC).", "r²SCAN+U single point with independent-particle optics (46 atoms, 4×4×4 k-mesh, 424 bands, k·p interpolation between the k-points, spin-polarised): 2.4 min on 16 vCPUs (AMD EPYC).", "r²SCAN+U single point with independent-particle optics (46 atoms, 4×4×4 k-mesh, 1 k-point for the optics, 104 empty bands, spin-polarised): 2.2 min on 16 vCPUs (AMD EPYC).", "Together these used 98 vCPU-minutes."]}}